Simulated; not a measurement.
{"formula": "KCdZn2(BO3)2F", "space_group": "P-31c", "property": "relaxed structure and formation energy", "method": {"name": "r²SCAN", "program": "dft", "known_error": "On oxides and halides in our tests, it missed measured formation enthalpies by 0.07 eV per atom and volumes by 1% on average. Its competing phases and elements may have used one too. Put on one zero, their energies agreed within 0.13 meV per atom in nine of ten, but about one magnetic run in fifty ended in another state."}, "notes": ["A learned potential took the relaxation's first steps, and DFT finished it. No distortion of lower symmetry was looked for, except any that an order of spins or orbitals brings, so the crystal may be unstable against one.", "The hull is built from a list of measured and predicted phases of these elements, in the same method. Most of those were relaxed by a learned potential and then loosely by DFT, which in a few left the potential's cell as it was.", "Our list of phases has no other structure of this formula, so none was compared.", "The gap in r²SCAN is typically 20 to 30% too narrow, by our tests."], "values": {"formation_energy_eV_per_atom": -2.198, "energy_above_hull_meV_per_atom": 0, "cohesive_energy_eV_per_atom": 4.9, "band_gap_eV": 3.39, "gap_is_direct": false, "least_direct_gap_eV": 3.77, "density_g_per_cm3": 4.21, "volume_Å3_per_atom": 12.7, "magnetic_order": "none", "dimensions_of_bonding": 3, "is_polar": false, "nearest_neighbours_Å": {"B–O": 1.38, "Zn–O": 1.92, "Zn–F": 2.01, "Cd–O": 2.3, "K–F": 2.9}, "neighbours": {"K": "3 F at 2.90 Å and 6 O at 2.94 Å", "Cd": "6 O at 2.30 Å [CdO₆ octahedron, angles 85 to 95°]", "Zn": "3 O at 1.92 Å and 1 F at 2.01 Å [ZnO₃F, with angles of 99 and 117°]", "B": "3 O at 1.38 Å", "O": "1 B at 1.38 Å, 1 Zn at 1.92 Å (B–O–Zn 124°), 1 Cd at 2.30 Å and 1 K at 2.94 Å", "F": "2 Zn at 2.01 Å (180° apart) and 3 K at 2.90 Å"}, "shortest_distances_of_other_pairs_Å": {"Cd–Zn": 3.39, "K–Zn": 3.53, "K–Cd": 3.77}, "lowest_mixture_of_other_formulas": [{"formula": "K2B4O7", "space_group": "P-1", "share_of_atoms": 0.375, "formation_energy_eV_per_atom": -2.569, "structure_is_from": "the Materials Project"}, {"formula": "ZnO", "space_group": "P6_3mc", "share_of_atoms": 0.288, "formation_energy_eV_per_atom": -1.636, "structure_is_from": "the Materials Project"}, {"formula": "Cd2(BO3)F", "space_group": "Pnma", "share_of_atoms": 0.269, "formation_energy_eV_per_atom": -2.058, "structure_is_by_analogy": true}, {"formula": "K2ZnF4", "space_group": "I4/mmm", "share_of_atoms": 0.067, "formation_energy_eV_per_atom": -2.874, "structure_is_from": "the Materials Project"}], "energy_above_that_mixture_meV_per_atom": -15}, "measured": ["Measured at 295 K: a = 5.038 Å and c = 15.155 Å (Zhang et al., Acta Crystallographica C, 2009; COD 2017493). The relaxed volume is 0.9% smaller. In the measured cell, the relaxed fractional coordinates put every atom within 0.02 Å of its measured place.", "Measured: volume 12.81 Å³/atom (295 K, diffraction)."], "structure": {"cell": {"a": 5.026, "c": 15.094}, "sites": [["K", "2a", 0, 0, 0.25], ["Cd", "2b", 0, 0, 0], ["Zn", "4f", "1/3", "2/3", 0.1165], ["B", "4f", "1/3", "2/3", 0.5953], ["O", "12i", 0.0671, 0.3856, 0.5956], ["F", "2c", "1/3", "2/3", 0.25]], "relaxed_in": "r²SCAN", "before_relaxation": {"source": "a measured one from the Crystallography Open Database", "space_group": "P-31c", "cell": {"a": 5.038, "c": 15.155}, "sites": [["K", "2a", 0, 0, 0.25], ["Cd", "2b", 0, 0, 0], ["Zn", "4f", "1/3", "2/3", 0.1165], ["B", "4f", "1/3", "2/3", 0.5945], ["O", "12i", 0.0678, 0.3844, 0.5949], ["F", "2c", "1/3", "2/3", 0.25]]}}, "notes_on_the_results": {"notes": ["Through its 6 O, Cd shares corners with 6 Zn and 6 B. Through its 3 O and 1 F, Zn shares corners with 3 Cd, 1 Zn (Zn–F–Zn 180°) and 3 B. Through its 3 O, B shares corners with 3 Cd and 3 Zn. That count leaves out K.", "The formation energy is relative to bcc K, hcp Cd, hcp Zn, α-rhombohedral B, O₂ molecules and F₂ molecules.", "The relaxed crystal is itself among the listed phases, one from the Materials Project, and the Materials Project or the COD lists a sample in its space group.", "No moments survive from a start with parallel spins.", "The band gap is indirect, from a point near k = (0.62, −0.24, 0.33) to Γ. The least direct gap lies at Γ. Here k is in the reciprocal axes of the conventional cell."]}, "run_times": {"relaxation_and_ground_state": ["The learned potential PET-MAD, first guess at the structure, which DFT may not use (26 atoms): 10 s on 4 vCPUs (Intel Xeon).", "r²SCAN single point (26 atoms, 48 k-points, spin-polarised): 17 s on 4 vCPUs (AMD EPYC).", "r²SCAN single point (26 atoms, 147 k-points): 8 s on 16 vCPUs (AMD EPYC).", "r²SCAN relaxation (26 atoms, 48 k-points, 4 steps): 9 s on 16 vCPUs (AMD EPYC).", "r²SCAN single point with band energies, 2 runs (26 atoms, 48 k-points): 7 s (bands at 22 k-points) and 9 s (bands at 37 k-points) on 16 vCPUs (AMD EPYC).", "Together these used 11 vCPU-minutes."]}}